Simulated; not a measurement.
{"formula": "CsLi2As", "space_group": "Pmmn", "property": "effective masses", "method": {"name": "r²SCAN+rVV10 without spin–orbit coupling or phonons, as the bare bands' conductivity masses, averaged over each edge's carriers at 300 K", "program": "The DFT code and BoltzTraP2 26.3.1", "known_error": "In our tests against HSE06 with spin–orbit coupling, r²SCAN's mean masses were 8% off for the electrons of 12 semiconductors and 13% off for the holes of nine, which were mostly too light."}, "notes": ["A carrier's mass is the harmonic mean over directions.", "The distance to the next band is the least at one k-point, among the states within 0.1 eV of the edge.", "Values are capped at 50 mₑ. A heavier mass is only rough, and the interpolation's noise can make it far too light.", "The remaining notes are on the crystal's structure and ground state.", "The gap in r²SCAN+rVV10 is typically 20 to 30% too narrow, by our tests."], "values": {"electron_mass_mₑ": 0.29, "electron_masses_by_direction_mₑ": {"along b": 0.25, "along c": 0.26, "along a": 0.38}, "electron_density_of_states_mass_mₑ": 0.28, "effective_density_of_conduction_states_at_300_K_per_cm3": 3.7e+18, "conduction_bottom_at": "Γ", "distance_to_the_next_conduction_band_eV": 0.44, "hole_mass_mₑ": 0.6, "hole_masses_by_direction_mₑ": {"along a": 0.27, "along b": 0.83, "along c": "over 50"}, "hole_density_of_states_mass_mₑ": 1.6, "effective_density_of_valence_states_at_300_K_per_cm3": 4.9e+19, "valence_top_at": "Γ", "distance_to_the_next_valence_band_eV": 0.17}, "structure": {"origin_choice": 2, "cell": {"a": 4.468, "b": 7.011, "c": 6.735}, "sites": [["Cs", "2a", 0.25, 0.25, 0.0927], ["Li", "4e", 0.25, 0.0643, 0.5773], ["As", "2b", 0.25, 0.75, 0.3725]], "relaxed_in": "r²SCAN+rVV10", "starting_structure": "a calculated one, made by putting other elements into a structure from the Materials Project or the Crystallography Open Database and relaxing it with the learned potential PET-OMat"}, "ground_state": {"method": "r²SCAN+rVV10", "program": "dft", "energy_above_hull_meV_per_atom": 0, "magnetic_order": "none"}, "notes_on_the_results": {"notes": ["Holes, whose edge lies at Γ: 0.27 mₑ along a, 0.83 along b and 55 along c, with a harmonic mean of 0.60. Their density-of-states mass, with all bands and valleys, is 1.56 mₑ. At the edge's own wavevector, the next band lies 0.56 eV lower. Among the states within 0.1 eV of the edge, that vertical distance falls to about 0.17 eV."]}, "run_times": {"this_property": ["r²SCAN+rVV10 single point with band energies (8 atoms, 48 k-points, bands at 54 k-points): 16 s on 4 vCPUs (Intel Xeon).", "r²SCAN+rVV10 single point with band energies, 5 runs (8 atoms, 48 k-points): from 4 s (bands at 149 k-points) to 15 s (bands at 320 k-points) on 16 vCPUs, summing to 40 s.", "BoltzTraP2, band interpolation and Boltzmann transport (8 atoms, 5 bands, 665 irreducible k-points): 21 s on 4 vCPUs (Intel Xeon).", "Together these used 13 vCPU-minutes."]}}